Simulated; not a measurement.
{"formula": "Sr3Zn4Sn4", "space_group": "Immm", "property": "orbital make-up of the electronic states", "method": {"name": "r²SCAN, with Löwdin's projections of the states", "program": "our DFT code", "known_error": "In our tests on 61 crystals, our DFT code and VASP agreed within 0.05 eV on a centre and 1 point on a share nine times in ten, but another choice of orbitals often changes a share by 10 to 60% of itself, and typically moves a centre by 0.1 eV, or by 0.3 for an early metal's d and 0.7 for a metal's p."}, "notes": ["Our DFT code projects the states on free atoms' orbitals, made orthogonal by Löwdin's method, and our own script averages over energy, so counts and shares are approximate.", "A shell's centre is the mean energy of the middle 80% of its filled states, over all its element's atoms, and its marks are the means around their 10% and 90% points. Its count includes its share of the bonds, so a formally empty shell has one too.", "In our tests against measurement (in arXiv:1505.05245 and arXiv:2007.11150), r²SCAN put the d states of Zn and Cd 1.6 to 3.2 eV too high.", "Energies are from the Fermi level, and states are counted down to −17 eV. A shell may have gaps between its marks, so its centre is a mean and needn't be a level. Weight in a distant band can pull a mark far out, and the centre too.", "Densities of states are of both spins, and are converged to about 5%, except beside narrow peaks and in dips. Those at the Fermi level are averaged over about 0.1 eV, so beside a steep edge they take in its tail.", "The rest of the states lies in shells that aren't named, such as most elements' outer s, or in no orbital, as between the atoms. Most metals' empty p shells aren't projected on, so their neighbours' counts and shares take in part of that weight.", "The empty d shell of Sr is projected on for the shares, and not for the counts.", "The d shell of Sr is wide enough to take in part of the neighbours' states, so its weight at the Fermi level can be too high.", "These states are calculated without spin–orbit coupling, which would split Sn 5p."], "caution": "The crystal's structure or ground state is in some doubt; see the notes after the results.", "structure": {"cell": {"a": 4.577, "b": 4.695, "c": 27.229}, "sites": [["Sr", "2a", 0, 0, 0], ["Sr", "4j", 0.5, 0, 0.1445], ["Zn", "4i", 0, 0, 0.4546], ["Zn", "4j", 0.5, 0, 0.3094], ["Sn", "4i", 0, 0, 0.2493], ["Sn", "4j", 0.5, 0, 0.4055]], "relaxed_in": "r²SCAN", "starting_structure": "a calculated one from the Alexandria database"}, "values": {"filled_shells": {"Zn 3d": {"electrons_per_atom": 10.0, "centre_eV": -7.47, "lower_mark_eV": -7.9, "upper_mark_eV": -7.0}, "Sn 5s": {"electrons_per_atom": 1.7, "centre_eV": -7.18, "lower_mark_eV": -9.4, "upper_mark_eV": -2.9}, "Sn 5p": {"electrons_per_atom": 3.7, "centre_eV": -2.26, "lower_mark_eV": -5.9, "upper_mark_eV": -0.5}}, "states_at_the_fermi_level_per_eV_per_atom": 0.31, "mean_states_per_eV_per_atom_in_ranges_from_the_fermi_level": {"−1.5 to 0 eV": 0.5, "−0.3 to 0 eV": 0.39, "0 to 0.3 eV": 0.26, "0 to 1.5 eV": 0.29}, "shares_at_the_fermi_level_percent": {"Sn 5p": 40, "Sr 4d": 34, "Sn 5s": 3, "Zn 3d": 1, "the rest": 22}, "states_at_the_fermi_level_per_eV_per_atom_of_its_element": {"Sr 4d": 0.39, "Zn 3d": 0.009, "Sn 5s": 0.025, "Sn 5p": 0.34}}, "ground_state": {"method": "r²SCAN", "program": "our DFT code", "energy_above_hull_meV_per_atom": 46, "magnetic_order": "none"}, "notes_on_the_results": {"notes": ["Within 1.5 eV of the Fermi level the density of states, per eV and atom and averaged over about 0.1 eV, is highest (0.64) at −1.05 eV. Within 1.5 eV of the Fermi level it is lowest (0.19) at +0.70 eV.", "The remaining notes are on the crystal's structure and ground state.", "Another structure of this formula, one from Alexandria in space group Immm too but with its atoms arranged differently, lies 25 meV per atom below the crystal."]}, "run_times": {"this_property": ["Our DFT code, r²SCAN single point with density of states, 2 runs (11 atoms, 8×8×8 k-mesh, 15×15×15 k-mesh for the density of states): 56 to 69 s each on 16 vCPUs (AMD EPYC).", "Of these, the runs added for the analysis of the shells (methods run: r²SCAN) used 18 vCPU-minutes.", "Of these, the runs added for the analysis of the Fermi level (methods run: r²SCAN) used 15 vCPU-minutes.", "A calculation may also rest on runs that weren't added for it."]}}